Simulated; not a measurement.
{"formula": "NaCa2PaSe4", "space_group": "P2/m", "property": "relaxed structure and formation energy", "method": {"name": "r²SCAN+rVV10", "program": "dft", "known_error": "On compounds of Pa to Cm in our tests, with or without rVV10, it missed over 50 measured formation enthalpies by 0.07 to 0.08 eV per atom and 147 volumes by 2.2% on average. Its competing phases and elements may have used any of our builds. Put on one zero, their energies agreed within 0.13 meV per atom in nine of ten, but about one magnetic run in fifty ended in another state."}, "notes": ["A learned potential took the relaxation's first steps, and DFT finished it. No distortion of lower symmetry was looked for, except any that an order of spins or orbitals brings, so the crystal may be unstable against one.", "The values with spin–orbit coupling rest on a further run, with no atom moved and the spins started along c. All the others leave it out. With Pa to Cm we haven't tested the coupling's effect on the formation energy against measurement, and it can differ much between functionals and between programs.", "The hull is built from a list of measured and predicted phases of these elements, in the same method. Most of those were relaxed by a learned potential and then loosely by DFT, which in a few left the potential's cell as it was.", "In our tests the cohesive energies of Th to Cm missed by up to 1 eV per atom.", "A label such as Ca1 counts that element's sites, in the structure's order.", "The formation energy is relative to bcc Na, fcc Ca, tetragonal Pa and trigonal Se.", "Our list of phases has no other structure of this formula, so none was compared.", "Few compounds of Pa have been made, so a missing competing phase is likelier than usual.", "A partly filled 5f shell has several states in r²SCAN, and a calculation can end in one that is up to 0.1 eV per atom above the lowest, with another gap and another ranking of the magnetic orders.", "The moments on protactinium are the spins alone, without the orbital moment, which opposes the spin and is usually as large or larger. The real moments on protactinium, and their order, may be quite different, or they may vanish.", "Protactinium has no stable isotope, so this crystal is radioactive.", "r²SCAN+rVV10 can give a metal moments that are too large, or that the real one lacks, and can choose the wrong order."], "caution": "Some of these results are doubtful; see the notes after them.", "structure": {"cell": {"a": 7.244, "b": 4.124, "c": 7.249, "beta": 108.57}, "sites": [["Na", "1a", 0, 0, 0], ["Ca", "1e", 0.5, 0.5, 0], ["Ca", "1g", 0.5, 0, 0.5], ["Pa", "1f", 0, 0.5, 0.5], ["Se", "2m", 0.2508, 0, 0.7495], ["Se", "2n", 0.2514, 0.5, 0.2576]], "relaxed_in": "r²SCAN+rVV10", "before_relaxation": {"source": "a calculated one from the Alexandria database", "space_group": "P2/m", "cell": {"a": 7.27, "b": 4.125, "c": 7.315, "beta": 108.41}, "sites": [["Na", "1a", 0, 0, 0], ["Ca", "1e", 0.5, 0.5, 0], ["Ca", "1g", 0.5, 0, 0.5], ["Pa", "1f", 0, 0.5, 0.5], ["Se", "2m", 0.2486, 0, 0.7472], ["Se", "2n", 0.2488, 0.5, 0.2602]]}}, "values": {"formation_energy_eV_per_atom": -1.886, "energy_above_hull_meV_per_atom": 45, "cohesive_energy_eV_per_atom": 4.79, "band_gap_eV": 0.0, "states_at_fermi_level_per_eV_per_atom": null, "unenhanced_sommerfeld_coefficient_mJ_per_K2_per_mol_of_atoms": null, "density_g_per_cm3": 5.26, "volume_Å3_per_atom": 25.66, "magnetic_order": "antiferromagnetic", "kind_of_order_is_decided_in_this_method": true, "net_moment_μB_per_formula_unit": 0.0, "formation_energy_with_spin_orbit_eV_per_atom": -1.878, "band_gap_with_spin_orbit_eV": 0.0, "states_at_fermi_level_with_spin_orbit_per_eV_per_atom": null, "dimensions_of_bonding": 3, "is_polar": false, "nearest_neighbours_Å": {"Pa–Se": 2.91, "Ca–Se": 2.93, "Na–Se": 2.95}, "neighbours": {"Na": "6 Se (2 at 2.95 and 4 at 2.98 Å) [NaSe₆ octahedron]", "Ca1": "6 Se (4 at 2.95 and 2 at 2.98 Å) [CaSe₆ octahedron]", "Ca2": "6 Se at 2.93 Å [CaSe₆ octahedron]", "Pa": "6 Se (2 at 2.91 and 4 at 2.96 Å) [PaSe₆ octahedron]", "Se1": "3 Ca (1 at 2.93 and 2 at 2.95 Å), 1 Na at 2.95 Å and 2 Pa at 2.96 Å", "Se2": "1 Pa at 2.91 Å, 3 Ca (2 at 2.93 and 1 at 2.98 Å) and 2 Na at 2.98 Å"}, "lowest_mixture_of_other_formulas": [{"formula": "CaSe", "space_group": "Fm-3m", "share_of_atoms": 0.5, "formation_energy_eV_per_atom": -2.337, "structure_is_from": "the Materials Project"}, {"formula": "Na2PaSe3", "space_group": "C2/m", "share_of_atoms": 0.375, "formation_energy_eV_per_atom": -1.581, "structure_is_from": "OQMD"}, {"formula": "PaSe", "space_group": "C2/m", "share_of_atoms": 0.125, "formation_energy_eV_per_atom": -1.358, "structure_is_by_analogy": true}], "energy_above_that_mixture_meV_per_atom": 45}, "notes_on_the_results": {"notes": ["Through its 6 Se, Na shares edges with 2 Na, 6 Ca and 4 Pa, and corners with 6 Ca. Through its 6 Se, Ca1 shares edges with 4 Na, 6 Ca and 2 Pa, and corners with 6 Pa. Through its 6 Se, Ca2 shares edges with 2 Na, 6 Ca and 4 Pa, and corners with 6 Na. Through its 6 Se, Pa shares edges with 4 Na, 6 Ca and 2 Pa, and corners with 6 Ca.", "It has no gap, as the valence and conduction bands overlap, by at least 0.06 eV. r²SCAN puts the filled 5f levels of protactinium too high and the empty ones too low, which can close a gap.", "With spin–orbit coupling it has no gap, as the valence and conduction bands overlap by at least 0.11 eV. Without it there is none, as they overlap by at least 0.06 eV. The two overlaps come from different k-points, so a change in them needn't all be the coupling's.", "Its bands, in r²SCAN+rVV10, touch or overlap only slightly, and that functional can close a real gap.", "No value is given for the states at the Fermi level or the Sommerfeld coefficient, since the states vary too steeply with energy there for an average to describe them."]}, "run_times": {"relaxation_and_ground_state": ["The learned potential PET-MAD, first guess at the structure, which DFT may not use (8 atoms): 19 s on 4 vCPUs (AMD EPYC).", "r²SCAN+rVV10 single point, 2 runs (8 atoms): 5 s (144 k-points, light settings) and 13 s (50 k-points, spin-polarised) on 4 vCPUs (AMD EPYC).", "r²SCAN+rVV10 single point, 14 runs (spin-polarised): from 5 s (8 atoms, 144 k-points, light settings) to 22 s (16 atoms, 72 k-points, light settings) on 16 vCPUs, summing to 2.7 min.", "r²SCAN+rVV10 relaxation (8 atoms, 200 k-points, spin-polarised, 5 steps): 12 s on 16 vCPUs (AMD EPYC).", "r²SCAN+rVV10 single point with band energies, 2 runs (16 atoms, 216 k-points, spin-polarised): 19 s (bands at 16 k-points) and 31 s (bands at 154 k-points) on 16 vCPUs (AMD EPYC).", "r²SCAN+rVV10 single point with density of states (16 atoms, 48 k-points, 384-point k-mesh for the density of states, spin-polarised): 27 s on 16 vCPUs (AMD EPYC).", "r²SCAN+rVV10+SOC single point with density of states (16 atoms, 48 k-points, 384-point k-mesh for the density of states): 83 s on 16 vCPUs (AMD EPYC).", "r²SCAN+rVV10+SOC single point with band energies (16 atoms, 48 k-points, bands at 11 k-points): 36 s on 16 vCPUs (AMD EPYC).", "Together these used 1.7 vCPU-hours."]}}